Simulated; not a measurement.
{"material": "amorphous Fe₄₀B₃₀Co₃₀", "nominal_atomic_percent": {"B": 30.0, "Co": 30.0, "Fe": 40.0}, "how_its_cells_were_made": "The learned potential PET-OMat-S 1.0 cooled 4 melts of about 100 atoms (starting temperature 2700 to 2800 K) at 73 to 77 K/ps, with its pressure corrected to DFT's, to 45% of their starting temperature, and then to 300 K in a few ps. VASP, in r²SCAN at one k-point, with collinear spin from a ferromagnetic start, then relaxed each glass's atoms and volume at 0 K. So fast a quench leaves more disorder than a real glass has, and the composition may really crystallise or unmix.", "cell": "Number 3 of 4. One cell's values scatter about the glass's.", "atoms_in_the_cell": {"B": 30, "Co": 30, "Fe": 40}, "structure": {"method": "A learned potential's quench, relaxed in r²SCAN by VASP.", "cubic_cell_side_angstrom": 9.845, "positions_angstrom": {"B": [[0.34, 5.46, 8.15], [1.08, 8.43, 9.03], [5.06, 9.48, 6.12], [4.52, 6.82, 1.41], [0.78, 7.61, 3.04], [7.97, 1.15, 7.51], [8.77, 4.15, 5.5], [8.93, 8.01, 2.67], [7.2, 1.97, 3.94], [8.05, 3.64, 7.14], [2.78, 7.52, 6.3], [3.44, 1.74, 9.48], [3.06, 3.08, 7.47], [1.35, 0.5, 7.13], [5.09, 5.71, 8.73], [5.38, 1.82, 9.33], [8.33, 1.78, 0.77], [2.42, 4.24, 6.25], [2.14, 8.66, 2.44], [4.28, 1.27, 5.43], [1.19, 6.21, 4.05], [7.94, 4.94, 1.42], [4.5, 0.7, 2.38], [0.49, 3.81, 9.18], [5.01, 4.36, 4.14], [7.9, 8.58, 9.29], [5.24, 7.7, 6.93], [9.76, 1.51, 7.07], [4.27, 9.1, 7.69], [8.77, 7.73, 6.8]], "Co": [[8.73, 1.7, 2.66], [8.45, 5.74, 6.68], [4.7, 0.1, 0.15], [7.18, 0.77, 9.46], [6.35, 4.71, 7.66], [4.05, 4.55, 2.18], [9.41, 7.24, 8.62], [8.72, 3.86, 3.43], [1.6, 4.47, 2.6], [2.99, 9.6, 6.16], [3.48, 5.65, 0.11], [0.92, 8.43, 6.88], [5.55, 9.75, 4.06], [8.86, 2.46, 8.75], [4.43, 7.76, 5.09], [6.47, 2.42, 7.75], [8.16, 6.93, 0.84], [0.52, 9.67, 2.91], [0.56, 8.1, 1.05], [4.64, 7.6, 8.89], [6.49, 1.14, 5.8], [2.08, 8.07, 4.47], [3.09, 3.25, 4.1], [8.91, 2.1, 5.2], [1.56, 2.07, 8.41], [5.25, 6.25, 3.24], [2.14, 4.53, 8.34], [8.59, 9.63, 6.31], [8.46, 4.93, 9.12], [9.52, 9.8, 8.66]], "Fe": [[8.08, 9.75, 3.99], [2.23, 3.25, 0.72], [6.97, 6.94, 8.24], [6.2, 8.26, 0.72], [9.56, 5.93, 2.52], [4.48, 3.68, 8.91], [4.22, 8.51, 2.58], [2.88, 8.03, 0.51], [6.83, 3.63, 5.31], [2.95, 0.57, 3.81], [0.91, 5.7, 0.41], [6.51, 3.85, 2.63], [0.26, 3.69, 7.01], [9.39, 7.63, 4.76], [2.56, 9.7, 8.7], [6.04, 5.58, 0.66], [4.51, 2.42, 1.34], [0.71, 0.29, 5.11], [6.51, 0.97, 1.98], [4.57, 3.42, 6.08], [3.9, 5.83, 7.07], [2.58, 6.57, 2.4], [6.39, 9.35, 7.8], [2.05, 2.12, 5.88], [5.15, 2.26, 3.81], [6.85, 3.26, 0.25], [0.5, 1.23, 0.71], [6.79, 7.94, 3.05], [6.96, 8.0, 5.67], [5.78, 5.84, 5.6], [9.45, 3.56, 1.2], [1.18, 6.07, 6.23], [8.4, 9.45, 1.31], [1.11, 2.19, 3.16], [7.77, 5.86, 4.22], [3.2, 5.59, 4.67], [2.63, 0.62, 1.4], [4.24, 1.37, 7.55], [0.85, 4.21, 4.76], [2.16, 6.92, 8.31]]}}, "density": {"method": "The volume that VASP's r²SCAN gave after the learned potential's quench.", "known_error": "Against 31 measured amorphous metals it was 3% high on average, and its root-mean-square error in a change was 9%.", "g_per_cm3": 7.53}}